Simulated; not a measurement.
{"formula": "Pd3PtB2", "space_group": "Pm", "property": "orbital make-up of the electronic states", "method": {"name": "r²SCAN, with Löwdin's projections of the states", "program": "our DFT code", "known_error": "In our tests on 61 crystals, our DFT code and VASP agreed within 0.05 eV on a centre and 1 point on a share nine times in ten, but another choice of orbitals often changes a share by 10 to 60% of itself, and typically moves a centre by 0.1 eV, or by 0.3 for an early metal's d and 0.7 for a metal's p."}, "notes": ["Our DFT code projects the states on free atoms' orbitals, made orthogonal by Löwdin's method, and our own script averages over energy, so counts and shares are approximate.", "A shell's centre is the mean energy of the middle 80% of its filled states, over all its element's atoms, and its marks are the means around their 10% and 90% points. Its count includes its share of the bonds, so a formally empty shell has one too.", "Energies are from the Fermi level, and states are counted down to −12 eV, or −17 for B 2p. A shell may have gaps between its marks, so its centre is a mean and needn't be a level. Weight in a distant band can pull a mark far out, and the centre too.", "Densities of states are of both spins, and are converged to about 5%, except beside narrow peaks and in dips. Those at the Fermi level are averaged over about 0.1 eV, so beside a steep edge they take in its tail.", "The rest of the states lies in shells that aren't named, such as most elements' outer s, or in no orbital, as between the atoms. Most metals' empty p shells aren't projected on, so their neighbours' counts and shares take in part of that weight.", "These states are calculated without spin–orbit coupling, which would split Pt 5d."], "values": {"filled_shells": {"Pd 4d": {"electrons_per_atom": 9.1, "centre_eV": -3.52, "lower_mark_eV": -6.1, "upper_mark_eV": -1.7}, "Pt 5d": {"electrons_per_atom": 8.8, "centre_eV": -3.98, "lower_mark_eV": -7.0, "upper_mark_eV": -1.7}, "B 2p": {"electrons_per_atom": 2.4, "centre_eV": -4.96, "lower_mark_eV": -6.9, "upper_mark_eV": -1.2}}, "states_at_the_fermi_level_per_eV_per_atom": 0.27, "mean_states_per_eV_per_atom_in_ranges_from_the_fermi_level": {"−1.5 to 0 eV": 0.34, "−0.3 to 0 eV": 0.28, "0 to 0.3 eV": 0.26, "0 to 1.5 eV": 0.2}, "shares_at_the_fermi_level_percent": {"Pd 4d": 35, "B 2p": 28, "Pt 5d": 13, "the rest": 24}, "states_at_the_fermi_level_per_eV_per_atom_of_its_element": {"Pd 4d": 0.19, "Pt 5d": 0.21, "B 2p": 0.22}}, "structure": {"cell": {"a": 4.638, "b": 3.181, "c": 5.214, "beta": 91.02}, "sites": [["Pd", "1a", 0, 0, 0], ["Pd", "1a", 0.4884, 0, 0.6857], ["Pd", "1b", 0.4956, 0.5, 0.1824], ["Pt", "1b", 0.988, 0.5, 0.4987], ["B", "1a", 0.7527, 0, 0.3459], ["B", "1b", 0.2406, 0.5, 0.8383]], "relaxed_in": "r²SCAN", "starting_structure": "a calculated one from the Open Quantum Materials Database"}, "ground_state": {"method": "r²SCAN", "program": "our DFT code", "energy_above_hull_meV_per_atom": 0, "magnetic_order": "none"}, "notes_on_the_results": {"notes": ["Within 1.5 eV of the Fermi level the density of states, per eV and atom and averaged over about 0.1 eV, is highest (0.69) at the lower end of that range. Within 1.5 eV of the Fermi level it is lowest (0.12) at +1.45 eV."]}, "run_times": {"this_property": ["Our DFT code, r²SCAN single point with density of states (6 atoms, 616 k-points, 3,822-point k-mesh for the density of states): 53 s on 16 vCPUs (AMD EPYC)."]}}